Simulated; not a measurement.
{"formula": "Zr2Rh2Ga", "space_group": "Immm", "property": "relaxed structure and formation energy", "method": {"name": "r²SCAN", "program": "dft", "known_error": "On alloys and other crystals with few anions or none in our tests, it missed measured formation enthalpies by 0.05 eV per atom and volumes by 1.5% on average. Its competing phases and elements may have used any of our builds. Put on one zero, their energies agreed within 0.13 meV per atom in nine of ten, but about one magnetic run in fifty ended in another state."}, "notes": ["A learned potential took the relaxation's first steps, and DFT finished it. No distortion of lower symmetry was looked for, except any that an order of spins or orbitals brings, so the crystal may be unstable against one.", "The hull is built from a list of measured and predicted phases of these elements, in the same method. Most of those were relaxed by a learned potential and then loosely by DFT, which in a few left the potential's cell as it was.", "In our tests the cohesive energies of 22 transition metals missed by 0.4 eV per atom on average, and a compound carries its elements' errors in proportion.", "The states at the Fermi level are averaged over about 0.1 eV.", "The formation energy is relative to ω-Zr (lower in r²SCAN than its usual form), fcc Rh and α-Ga.", "Our list of phases has no other structure of this formula, so none was compared."], "structure": {"cell": {"a": 4.19, "b": 5.528, "c": 7.649}, "sites": [["Zr", "4i", 0, 0, 0.2998], ["Rh", "4g", 0, 0.2619, 0], ["Ga", "2b", 0, 0.5, 0.5]], "relaxed_in": "r²SCAN", "before_relaxation": {"source": "a calculated one from the Alexandria database", "space_group": "Immm", "cell": {"a": 4.195, "b": 5.564, "c": 7.753}, "sites": [["Zr", "4i", 0, 0, 0.2994], ["Rh", "4g", 0, 0.2628, 0], ["Ga", "2b", 0, 0.5, 0.5]]}}, "values": {"formation_energy_eV_per_atom": -0.815, "energy_above_hull_meV_per_atom": 73, "cohesive_energy_eV_per_atom": 5.84, "band_gap_eV": 0.0, "states_at_fermi_level_per_eV_per_atom": 0.77, "unenhanced_sommerfeld_coefficient_mJ_per_K2_per_mol_of_atoms": 1.81, "density_g_per_cm3": 8.58, "volume_Å3_per_atom": 17.72, "magnetic_order": "none", "dimensions_of_bonding": 3, "is_polar": false, "nearest_neighbours_Å": {"Rh–Ga": 2.55, "Zr–Rh": 2.71}, "neighbours": {"Zr": "6 Rh (2 at 2.71 and 4 at 2.91 Å), 5 Zr (1 at 3.06 and 4 at 3.55 Å) and 4 Ga (2 at 3.11 and 2 at 3.16 Å)", "Rh": "2 Ga at 2.55 Å, 2 Rh at 2.63 and 2.90 Å and 6 Zr (2 at 2.71 and 4 at 2.91 Å)", "Ga": "4 Rh at 2.55 Å and 8 Zr (4 at 3.11 and 4 at 3.16 Å) [distorted icosahedron]"}, "lowest_mixture_of_other_formulas": [{"formula": "ZrRhGa", "space_group": "P-62m", "share_of_atoms": 0.6, "formation_energy_eV_per_atom": -0.9, "structure_is_from": "the Materials Project"}, {"formula": "ZrRh", "space_group": "Pnma", "share_of_atoms": 0.4, "formation_energy_eV_per_atom": -0.871, "structure_is_from": "the Materials Project"}], "energy_above_that_mixture_meV_per_atom": 73}, "notes_on_the_results": {"notes": ["No lower state came from starting with parallel or opposed spins."]}, "run_times": {"relaxation_and_ground_state": ["The learned potential PET-MAD, first guess at the structure, which DFT may not use (5 atoms): 11 s on 4 vCPUs (AMD EPYC).", "r²SCAN single point, 9 runs: from 7 s (5 atoms, 432 k-points, light settings) to 26 s (10 atoms, 216 k-points, spin-polarised, light settings) on 4 vCPUs (Intel Xeon), summing to 2.5 min.", "r²SCAN single point, 2 runs (10 atoms, 216 k-points, spin-polarised, light settings): 10 to 11 s each on 16 vCPUs (AMD EPYC).", "r²SCAN relaxation (5 atoms, 576 k-points, 7 steps): 28 s on 4 vCPUs (Intel Xeon).", "r²SCAN single point with band energies (5 atoms, 576 k-points, bands at 398 k-points): 34 s on 4 vCPUs (Intel Xeon).", "Together these used 21 vCPU-minutes."]}}